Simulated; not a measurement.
{"formula": "BaCa2BiAs", "space_group": "P4mm", "property": "spin–orbit splittings at the band edges", "method": {"name": "r²SCAN with spin–orbit coupling", "program": "dft", "known_error": "In our tests on 11 semiconductors with no atom heavier than tellurium, r²SCAN's split-off energies were typically 5% under the measured ones (in Carrier and Wei, arXiv:cond-mat/0403409), while its gaps are usually too narrow, and its spin splittings have had only one test against measurement (Sakano et al., arXiv:1205.3005)."}, "notes": ["The bands, and so the gap, were made self-consistent with spin–orbit coupling, with no atom moved.", "Coordinates of k are in the reciprocal axes of the conventional cell.", "The remaining notes are on the crystal's structure and ground state.", "Without spin–orbit coupling, the gap in r²SCAN+rVV10 of a compound of Pb, Bi or Po can be far wider than the real one, as it is in PbTe and Bi₂Te₃.", "With spin–orbit coupling a gap in r²SCAN+rVV10 is usually too narrow, so it needn't be nearer the real one than the gap without."], "values": {"r²SCAN_gap_without_the_coupling_eV": 1.68, "r²SCAN_gap_with_the_coupling_eV": 1.36, "valence_top_at": "Z", "conduction_bottom_at": "near k = (0.01, 0.01, 0)", "valence_spin_splitting_meV": 0, "valence_spin_splitting_coefficient_α_eV_Å": "under 0.05", "conduction_spin_splitting_meV": 6, "conduction_spin_splitting_coefficient_α_eV_Å": 0.26}, "structure": {"cell": {"a": 5.318, "c": 7.054}, "sites": [["Ba", "1a", 0, 0, 0], ["Ca", "2c", 0.5, 0, 0.4284], ["Bi", "1b", 0.5, 0.5, 0.1457], ["As", "1a", 0, 0, 0.5571]], "relaxed_in": "r²SCAN+rVV10", "starting_structure": "a calculated one from the Alexandria database"}, "ground_state": {"method": "r²SCAN+rVV10", "program": "dft", "energy_above_hull_meV_per_atom": 101, "magnetic_order": "none"}, "notes_on_the_results": {"notes": ["Without the coupling, neither edge is a threefold level that lies clear of the other bands, so no split-off energy is given.", "Spins at the valence edge: the band's two branches lie within 1 meV of each other. Near Z they have no splitting that is linear in k, or one with a coefficient under 0.05 eV Å. The fit gives about 0.011, which is too small to be resolved here.", "Spins at the conduction edge: the band's two branches lie 6.0 meV apart. The edge lies 0.012 Å⁻¹ from Γ, where time reversal makes them meet, and under 1 meV lower than the band there. Near Γ they part by 2αk, with a linear coefficient α of 0.26 eV Å across [0 0 1] and next to nothing along it. The spins circle round the point at right angles to k, in Rashba's pattern. Their component along any one axis makes up at most 50% of their squared length, with each direction of k weighted by its splitting squared. Rashba's pattern makes up 100% of the spins' squared length, with the same weights."]}, "run_times": {"this_property": ["r²SCAN single point, 2 runs (5 atoms): 8 s (54 k-points) and 11 s (192 k-points) on 4 vCPUs (AMD EPYC).", "r²SCAN single point with band energies, 2 runs (5 atoms, 54 k-points): 7 s (bands at 7 k-points) and 12 s (bands at 40 k-points) on 4 vCPUs (AMD EPYC).", "r²SCAN+SOC single point with band energies (5 atoms, 54 k-points, with a search for the band edges over many further k-points): 15 s on 16 vCPUs (AMD EPYC).", "Together these used 6.5 vCPU-minutes."]}}